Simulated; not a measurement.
{"material": "amorphous Mg₀.₇Ba₀.₃O₁ on GaN", "family": "amorphous insulators on GaN and silicon carbide", "design": {"channel": "GaN", "host": "Mg", "guest": "Ba", "share": 0.3, "nitrogen": 0}, "what": "one periodic stack of amorphous Mg₀.₇Ba₀.₃O₁ and GaN(0001), with two interfaces", "formula": "Ba18Ga120Mg42H18N120O69", "method": "Quenched from the melt with the learned potential PET-MAD, and partly relaxed in r²SCAN with the channel's inner planes held. The barriers use this stack's line-up, HSE06 edges for the channel, and dielectric-dependent PBE0 edges for the vibrating glass. The channel is two mirrored halves, whose backs are capped with hydrogen and face each other across a gap.", "check_against_measurements": {"summary": "Barriers for holes were compared with 18 photoemission values from three groups, mostly of simple oxides on GaN. A change of insulator within one group's values was 0.63 eV off, against 1.03 eV for predicting no change, but among the metal oxides alone it was hardly better than predicting no change. Barriers for electrons failed the same check (1.6 eV off, no better than no change), and oxynitrides, the interface's own dipole and the other properties are unchecked.", "properties": {"barrier for holes": {"bar": "missed, with an error in a change of 0.63 eV, where 0.5 was allowed and predicting no change gives 1.03", "least_change_taken_as_resolved": "0.65 eV"}}, "failed": {"barrier for electrons": "an error in a change of 1.63 eV, against a bar of 0.50 and 1.60 for predicting no change"}}, "known_limit": "Against 12 measured cases on GaN and SiC, ten of this method's conduction edges were within about 0.8 eV, as often high as low. MgO's was about 3 eV too low, and that of an oxide of Al and Ti 1.5 eV too high. So a change in the barrier for electrons between insulators was no better than predicting none.", "caveats": ["By our own rule, a cell is partly crystallised if its cations' strongest Bragg peak is over half a perfect crystal's. Glassy ones have 0.15 to 0.4 of it, and some lie between.", "The hybrid's gaps of these glasses can miss those of real films by about 2 eV either way. Silica's is 9.9 eV against a measured 8.9 (Afanas'ev and Stesmans, 2000), and MgO's barriers on GaN are 2.3 eV for holes and 0.1 for electrons, against a measured 1.2 and 2.8 (Supardan and colleagues, 2019)."], "why_null": "On GaN, this method put the conduction edge about 3 eV too low for MgO, and 1.5 eV too high for an oxide of Al and Ti, so it gives no barrier for electrons for insulators like those.", "against_photoemission": "This very pair wasn't compared. In the check's MgO on GaN, the insulator's conduction edge over the channel's valence edge is 2.91 eV below one group's measured value, and the barrier for holes is 1.12 eV above one group's measured value. This design may miss by another amount.", "quench_ps": 13.8, "partly_crystallised": false, "strongest_bragg_peak_of_the_cations": 0.208, "barriers_ev": {"electrons": null, "holes": 0.661}, "r2scan_gap_at_one_k_point_ev": 1.852, "largest_force_left_ev_angstrom": 0.994, "structure_from_learned_potential": {"lattice_angstrom": [[9.567, 5.524, 0.0], [-9.567, 5.524, 0.0], [0.0, 0.0, 50.074]], "sites_fractional": [["Ga", 0.9924, 0.4923, 0.5588], ["Ga", 0.1677, 0.8437, 0.5583], ["Ga", 0.0051, 0.0041, 0.5598], ["Ga", 0.1667, 0.3341, 0.5609], ["Ga", 0.3446, 0.6694, 0.5592], ["Ga", 0.3359, 0.1699, 0.5619], ["Ga", 0.5001, 0.5001, 0.5616], ["Ga", 0.6695, 0.8359, 0.5601], ["Ga", 0.4989, 0.0006, 0.56], ["Ga", 0.6643, 0.3353, 0.5604], ["Ga", 0.8358, 0.6692, 0.5611], ["Ga", 0.8286, 0.1627, 0.5602], ["N", 0.1676, 0.6667, 0.5492], ["N", 0.3354, 0.0051, 0.5467], ["N", 0.1703, 0.1706, 0.5476], ["N", 0.3334, 0.499, 0.5475], ["N", 0.5042, 0.8365, 0.5469], ["N", 0.4991, 0.3352, 0.5478], ["N", 0.6676, 0.6669, 0.5481], ["N", 0.8362, 0.0012, 0.5473], ["N", 0.6661, 0.1686, 0.5474], ["N", 0.8326, 0.5019, 0.5473], ["N", 0.9981, 0.8348, 0.5468], ["N", 0.998, 0.3297, 0.5476], ["Ga", 0.167, 0.6667, 0.5089], ["Ga", 0.3342, 0.0016, 0.5082], ["Ga", 0.1677, 0.1673, 0.5087], ["Ga", 0.3335, 0.4993, 0.5085], ["Ga", 0.501, 0.8342, 0.5081], ["Ga", 0.4995, 0.3334, 0.5088], ["Ga", 0.6666, 0.6664, 0.5089], ["Ga", 0.8338, 0.0001, 0.5084], ["Ga", 0.6667, 0.1671, 0.5085], ["Ga", 0.8326, 0.5003, 0.5083], ["Ga", 0.999, 0.8332, 0.5081], ["Ga", 0.9999, 0.3322, 0.5084], ["N", 0.0, 0.5, 0.4957], ["N", 0.1667, 0.8333, 0.4957], ["N", 0.0, 0.0, 0.4957], ["N", 0.1667, 0.3333, 0.4957], ["N", 0.3333, 0.6667, 0.4957], ["N", 0.3333, 0.1667, 0.4957], ["N", 0.5, 0.5, 0.4957], ["N", 0.6667, 0.8333, 0.4957], ["N", 0.5, 0.0, 0.4957], ["N", 0.6667, 0.3333, 0.4957], ["N", 0.8333, 0.6667, 0.4957], ["N", 0.8333, 0.1667, 0.4957], ["Ga", 0.0, 0.5, 0.4566], ["Ga", 0.1667, 0.8333, 0.4566], ["Ga", 0.0, 0.0, 0.4566], ["Ga", 0.1667, 0.3333, 0.4566], ["Ga", 0.3333, 0.6667, 0.4566], ["Ga", 0.3333, 0.1667, 0.4566], ["Ga", 0.5, 0.5, 0.4566], ["Ga", 0.6667, 0.8333, 0.4566], ["Ga", 0.5, 0.0, 0.4566], ["Ga", 0.6667, 0.3333, 0.4566], ["Ga", 0.8333, 0.6667, 0.4566], ["Ga", 0.8333, 0.1667, 0.4566], ["N", 0.1667, 0.6667, 0.4438], ["N", 0.3333, 1.0, 0.4438], ["N", 0.1667, 0.1667, 0.4438], ["N", 0.3333, 0.5, 0.4438], ["N", 0.5, 0.8333, 0.4438], ["N", 0.5, 0.3333, 0.4438], ["N", 0.6667, 0.6667, 0.4438], ["N", 0.8333, 1.0, 0.4438], ["N", 0.6667, 0.1667, 0.4438], ["N", 0.8333, 0.5, 0.4438], ["N", 0.0, 0.8333, 0.4438], ["N", 1.0, 0.3333, 0.4438], ["Ga", 0.1667, 0.6667, 0.4047], ["Ga", 0.3333, 1.0, 0.4047], ["Ga", 0.1667, 0.1667, 0.4047], ["Ga", 0.3333, 0.5, 0.4047], ["Ga", 0.5, 0.8333, 0.4047], ["Ga", 0.5, 0.3333, 0.4047], ["Ga", 0.6667, 0.6667, 0.4047], ["Ga", 0.8333, 1.0, 0.4047], ["Ga", 0.6667, 0.1667, 0.4047], ["Ga", 0.8333, 0.5, 0.4047], ["Ga", 0.0, 0.8333, 0.4047], ["Ga", 1.0, 0.3333, 0.4047], ["N", 0.0, 0.5, 0.3919], ["N", 0.1667, 0.8333, 0.3919], ["N", 0.0, 0.0, 0.3919], ["N", 0.1667, 0.3333, 0.3919], ["N", 0.3333, 0.6667, 0.3919], ["N", 0.3333, 0.1667, 0.3919], ["N", 0.5, 0.5, 0.3919], ["N", 0.6667, 0.8333, 0.3919], ["N", 0.5, 0.0, 0.3919], ["N", 0.6667, 0.3333, 0.3919], ["N", 0.8333, 0.6667, 0.3919], ["N", 0.8333, 0.1667, 0.3919], ["Ga", 0.0, 0.5, 0.3529], ["Ga", 0.1667, 0.8333, 0.3529], ["Ga", 0.0, 0.0, 0.3529], ["Ga", 0.1667, 0.3333, 0.3529], ["Ga", 0.3333, 0.6667, 0.3529], ["Ga", 0.3333, 0.1667, 0.3529], ["Ga", 0.5, 0.5, 0.3529], ["Ga", 0.6667, 0.8333, 0.3529], ["Ga", 0.5, 0.0, 0.3529], ["Ga", 0.6667, 0.3333, 0.3529], ["Ga", 0.8333, 0.6667, 0.3529], ["Ga", 0.8333, 0.1667, 0.3529], ["N", 0.1667, 0.6667, 0.3401], ["N", 0.3333, 1.0, 0.3401], ["N", 0.1667, 0.1667, 0.3401], ["N", 0.3333, 0.5, 0.3401], ["N", 0.5, 0.8333, 0.3401], ["N", 0.5, 0.3333, 0.3401], ["N", 0.6667, 0.6667, 0.3401], ["N", 0.8333, 1.0, 0.3401], ["N", 0.6667, 0.1667, 0.3401], ["N", 0.8333, 0.5, 0.3401], ["N", 0.0, 0.8333, 0.3401], ["N", 1.0, 0.3333, 0.3401], ["H", 0.3333, 1.0, 0.3197], ["H", 0.1667, 0.1667, 0.3197], ["H", 0.3333, 0.5, 0.3197], ["H", 0.5, 0.8333, 0.3197], ["H", 0.6667, 0.6667, 0.3197], ["H", 0.6667, 0.1667, 0.3197], ["H", 0.8333, 0.5, 0.3197], ["H", 0.0, 0.8333, 0.3197], ["H", 1.0, 0.3333, 0.3197], ["Ga", 0.0008, 0.5044, 0.9993], ["Ga", 0.1676, 0.8374, 0.9991], ["Ga", 0.9986, 0.0044, 0.9984], ["Ga", 0.1653, 0.3366, 0.9989], ["Ga", 0.3317, 0.669, 0.0079], ["Ga", 0.3339, 0.1721, 0.9975], ["Ga", 0.4993, 0.4986, 0.0004], ["Ga", 0.6701, 0.8339, 0.9991], ["Ga", 0.4975, 0.0035, 0.9972], ["Ga", 0.664, 0.3365, 0.9987], ["Ga", 0.8325, 0.6672, 0.0077], ["Ga", 0.831, 0.1719, 0.9999], ["N", 0.1655, 0.6707, 0.0137], ["N", 0.3343, 0.005, 0.0118], ["N", 0.1672, 0.1698, 0.0119], ["N", 0.3319, 0.5014, 0.0134], ["N", 0.5019, 0.837, 0.0118], ["N", 0.4975, 0.3327, 0.0132], ["N", 0.6655, 0.6681, 0.0135], ["N", 0.8319, 0.0033, 0.0125], ["N", 0.6619, 0.1679, 0.0123], ["N", 0.8333, 0.5005, 0.0134], ["N", 0.9996, 0.8367, 0.0127], ["N", 0.9994, 0.3367, 0.0128], ["Ga", 0.1643, 0.667, 0.0528], ["Ga", 0.3346, 0.002, 0.0509], ["Ga", 0.1676, 0.1672, 0.051], ["Ga", 0.3326, 0.4977, 0.0527], ["Ga", 0.5027, 0.8368, 0.0521], ["Ga", 0.4994, 0.3319, 0.0516], ["Ga", 0.6647, 0.6669, 0.0528], ["Ga", 0.8341, 0.0012, 0.0514], ["Ga", 0.6659, 0.1667, 0.0512], ["Ga", 0.8329, 0.4974, 0.0526], ["Ga", 0.0022, 0.8362, 0.0523], ["Ga", 0.0001, 0.3332, 0.0515], ["N", 0.0, 0.5, 0.0646], ["N", 0.1667, 0.8333, 0.0646], ["N", 0.0, 0.0, 0.0646], ["N", 0.1667, 0.3333, 0.0646], ["N", 0.3333, 0.6667, 0.0646], ["N", 0.3333, 0.1667, 0.0646], ["N", 0.5, 0.5, 0.0646], ["N", 0.6667, 0.8333, 0.0646], ["N", 0.5, 0.0, 0.0646], ["N", 0.6667, 0.3333, 0.0646], ["N", 0.8333, 0.6667, 0.0646], ["N", 0.8333, 0.1667, 0.0646], ["Ga", 0.0, 0.5, 0.1037], ["Ga", 0.1667, 0.8333, 0.1037], ["Ga", 0.0, 0.0, 0.1037], ["Ga", 0.1667, 0.3333, 0.1037], ["Ga", 0.3333, 0.6667, 0.1037], ["Ga", 0.3333, 0.1667, 0.1037], ["Ga", 0.5, 0.5, 0.1037], ["Ga", 0.6667, 0.8333, 0.1037], ["Ga", 0.5, 0.0, 0.1037], ["Ga", 0.6667, 0.3333, 0.1037], ["Ga", 0.8333, 0.6667, 0.1037], ["Ga", 0.8333, 0.1667, 0.1037], ["N", 0.1667, 0.6667, 0.1165], ["N", 0.3333, 1.0, 0.1165], ["N", 0.1667, 0.1667, 0.1165], ["N", 0.3333, 0.5, 0.1165], ["N", 0.5, 0.8333, 0.1165], ["N", 0.5, 0.3333, 0.1165], ["N", 0.6667, 0.6667, 0.1165], ["N", 0.8333, 1.0, 0.1165], ["N", 0.6667, 0.1667, 0.1165], ["N", 0.8333, 0.5, 0.1165], ["N", 0.0, 0.8333, 0.1165], ["N", 1.0, 0.3333, 0.1165], ["Ga", 0.1667, 0.6667, 0.1556], ["Ga", 0.3333, 1.0, 0.1556], ["Ga", 0.1667, 0.1667, 0.1556], ["Ga", 0.3333, 0.5, 0.1556], ["Ga", 0.5, 0.8333, 0.1556], ["Ga", 0.5, 0.3333, 0.1556], ["Ga", 0.6667, 0.6667, 0.1556], ["Ga", 0.8333, 1.0, 0.1556], ["Ga", 0.6667, 0.1667, 0.1556], ["Ga", 0.8333, 0.5, 0.1556], ["Ga", 0.0, 0.8333, 0.1556], ["Ga", 1.0, 0.3333, 0.1556], ["N", 0.0, 0.5, 0.1684], ["N", 0.1667, 0.8333, 0.1684], ["N", 0.0, 0.0, 0.1684], ["N", 0.1667, 0.3333, 0.1684], ["N", 0.3333, 0.6667, 0.1684], ["N", 0.3333, 0.1667, 0.1684], ["N", 0.5, 0.5, 0.1684], ["N", 0.6667, 0.8333, 0.1684], ["N", 0.5, 0.0, 0.1684], ["N", 0.6667, 0.3333, 0.1684], ["N", 0.8333, 0.6667, 0.1684], ["N", 0.8333, 0.1667, 0.1684], ["Ga", 0.0, 0.5, 0.2075], ["Ga", 0.1667, 0.8333, 0.2075], ["Ga", 0.0, 0.0, 0.2075], ["Ga", 0.1667, 0.3333, 0.2075], ["Ga", 0.3333, 0.6667, 0.2075], ["Ga", 0.3333, 0.1667, 0.2075], ["Ga", 0.5, 0.5, 0.2075], ["Ga", 0.6667, 0.8333, 0.2075], ["Ga", 0.5, 0.0, 0.2075], ["Ga", 0.6667, 0.3333, 0.2075], ["Ga", 0.8333, 0.6667, 0.2075], ["Ga", 0.8333, 0.1667, 0.2075], ["N", 0.1667, 0.6667, 0.2203], ["N", 0.3333, 1.0, 0.2203], ["N", 0.1667, 0.1667, 0.2203], ["N", 0.3333, 0.5, 0.2203], ["N", 0.5, 0.8333, 0.2203], ["N", 0.5, 0.3333, 0.2203], ["N", 0.6667, 0.6667, 0.2203], ["N", 0.8333, 1.0, 0.2203], ["N", 0.6667, 0.1667, 0.2203], ["N", 0.8333, 0.5, 0.2203], ["N", 0.0, 0.8333, 0.2203], ["N", 1.0, 0.3333, 0.2203], ["H", 0.3333, 1.0, 0.2406], ["H", 0.1667, 0.1667, 0.2406], ["H", 0.3333, 0.5, 0.2406], ["H", 0.5, 0.8333, 0.2406], ["H", 0.6667, 0.6667, 0.2406], ["H", 0.6667, 0.1667, 0.2406], ["H", 0.8333, 0.5, 0.2406], ["H", 0.0, 0.8333, 0.2406], ["H", 1.0, 0.3333, 0.2406], ["O", 0.8187, 0.3223, 0.6378], ["Mg", 0.6278, 0.4148, 0.8858], ["O", 0.495, 0.0037, 0.5962], ["Mg", 0.1675, 0.3209, 0.6663], ["O", 0.2343, 0.1882, 0.7497], ["O", 0.1722, 0.9097, 0.6441], ["O", 0.5195, 0.4227, 0.8538], ["O", 0.2637, 0.2276, 0.6514], ["Mg", 0.5105, 0.3594, 0.943], ["O", 0.9543, 0.4217, 0.7433], ["O", 0.1042, 0.99, 0.7945], ["Mg", 0.8074, 0.2794, 0.7189], ["Ba", 0.8337, 0.8675, 0.781], ["Mg", 0.0974, 0.4692, 0.7154], ["Mg", 0.1713, 0.9734, 0.7602], ["Mg", 0.6276, 0.6527, 0.741], ["O", 0.7653, 0.2199, 0.8057], ["Mg", 0.2584, 0.1918, 0.7894], ["O", 0.764, 0.7346, 0.7042], ["O", 0.9448, 0.3874, 0.6884], ["O", 0.6726, 0.119, 0.7378], ["O", 0.1248, 0.0629, 0.8608], ["Mg", 0.2539, 0.8674, 0.7204], ["O", 0.7451, 0.9866, 0.9155], ["Mg", 0.157, 0.1777, 0.9465], ["Mg", 0.9066, 0.0121, 0.6678], ["O", 0.1617, 0.3359, 0.5984], ["Mg", 0.6746, 0.6784, 0.6129], ["O", 0.009, 0.5148, 0.9636], ["Mg", 0.7859, 0.1238, 0.837], ["O", 0.74, 0.6146, 0.7673], ["Ba", 0.509, 0.3514, 0.6356], ["O", 0.6641, 0.3602, 0.9631], ["O", 0.3335, 0.1769, 0.9595], ["O", 0.6815, 0.8439, 0.5969], ["O", 0.1847, 0.3542, 0.7071], ["O", 0.5848, 0.6269, 0.649], ["Mg", 0.2202, 0.0514, 0.6717], ["Ba", 0.024, 0.69, 0.9283], ["O", 0.3299, 0.1651, 0.5986], ["Ba", 0.4876, 0.941, 0.8925], ["Mg", 0.3244, 0.506, 0.6146], ["O", 0.6643, 0.2993, 0.6957], ["Ba", 0.562, 0.0051, 0.7793], ["Mg", 0.9094, 0.1607, 0.9046], ["Mg", 0.1187, 0.2357, 0.8708], ["O", 0.8201, 0.1516, 0.5974], ["Mg", 0.3246, 0.0005, 0.9453], ["O", 0.506, 0.7085, 0.8837], ["Ba", 0.4496, 0.6297, 0.9344], ["Mg", 0.1676, 0.6698, 0.5956], ["O", 0.1702, 0.2504, 0.8157], ["Mg", 0.8555, 0.002, 0.612], ["O", 0.7532, 0.043, 0.6843], ["Ba", 0.9914, 0.2868, 0.7831], ["O", 0.924, 0.2187, 0.8668], ["O", 0.6236, 0.0969, 0.8583], ["Mg", 0.94, 0.8915, 0.7163], ["Ba", 0.178, 0.6577, 0.7714], ["O", 0.251, 0.5141, 0.6504], ["Mg", 0.8491, 0.9056, 0.9372], ["Mg", 0.8013, 0.4147, 0.6698], ["O", 0.1604, 0.3412, 0.9623], ["Mg", 0.0, 0.3502, 0.9493], ["Mg", 0.7597, 0.2668, 0.8811], ["Mg", 0.7339, 0.2829, 0.9379], ["O", 0.5169, 0.4646, 0.9103], ["Ba", 0.8601, 0.582, 0.7299], ["O", 0.6707, 0.3448, 0.5968], ["O", 0.1763, 0.8412, 0.9637], ["Mg", 0.8376, 0.4972, 0.6147], ["Ba", 0.4442, 0.6125, 0.6904], ["O", 0.2069, 0.6749, 0.7097], ["Ba", 0.5204, 0.8514, 0.631], ["O", 0.0604, 0.8339, 0.7335], ["O", 0.249, 0.9434, 0.9087], ["O", 0.3374, 0.6708, 0.597], ["O", 0.0192, 0.0102, 0.5968], ["Mg", 0.7698, 0.7021, 0.6653], ["Ba", 0.3388, 0.4997, 0.8177], ["O", 0.3501, 0.0321, 0.6973], ["O", 0.0842, 0.1568, 0.91], ["Mg", 0.8563, 0.2197, 0.6652], ["Mg", 0.4363, 0.5041, 0.8784], ["Ba", 0.4876, 0.2334, 0.7381], ["O", 0.9164, 0.0317, 0.7377], ["O", 0.8415, 0.6698, 0.5986], ["O", 0.0565, 0.0357, 0.6908], ["O", 0.8518, 0.5872, 0.6529], ["O", 0.1658, 0.8382, 0.5953], ["Mg", 0.0444, 0.0541, 0.8261], ["Ba", 0.3863, 0.1615, 0.8466], ["Mg", 0.0953, 0.1609, 0.7214], ["O", 0.4892, 0.4784, 0.7259], ["O", 0.5139, 0.0935, 0.6436], ["O", 0.7982, 0.4462, 0.8658], ["O", 0.2554, 0.4856, 0.7664], ["Ba", 0.0623, 0.5064, 0.8612], ["O", 0.6177, 0.8206, 0.7487], ["Ba", 0.7563, 0.8269, 0.8717], ["O", 0.6779, 0.8364, 0.9626], ["Mg", 0.6748, 0.0026, 0.9503], ["Mg", 0.6593, 0.1783, 0.6134], ["O", 0.8398, 0.9825, 0.8258], ["Mg", 0.1032, 0.9904, 0.8972], ["Mg", 0.0085, 0.8474, 0.6182], ["O", 0.4957, 0.5155, 0.5981], ["Mg", 0.9804, 0.3182, 0.6148], ["O", 0.6099, 0.2498, 0.9073], ["O", 0.8548, 0.8686, 0.6409], ["Mg", 0.1724, 0.1755, 0.6155], ["O", 0.8186, 0.1861, 0.9632], ["O", 0.986, 0.1855, 0.6446], ["Mg", 0.3315, 0.004, 0.6164], ["O", 0.3269, 0.9386, 0.7565], ["O", 0.125, 0.5394, 0.8145], ["Ba", 0.1253, 0.6651, 0.663], ["O", 0.8996, 0.3261, 0.9156], ["Mg", 0.3067, 0.3947, 0.7407], ["Ba", 0.7041, 0.4144, 0.8139], ["Mg", 0.5345, 0.1101, 0.6818], ["O", 0.4983, 0.9952, 0.9596], ["O", 0.0, 0.0093, 0.9624], ["O", 0.4952, 0.497, 0.9652], ["O", 0.9171, 0.8326, 0.9092], ["O", 0.2447, 0.4322, 0.8684], ["O", 0.4497, 0.2364, 0.7967], ["Mg", 0.7263, 0.9831, 0.7247], ["O", 0.9999, 0.4959, 0.5973]]}, "structure_after_r2scan": {"lattice_angstrom": [[9.567, 5.524, 0.0], [-9.567, 5.524, 0.0], [0.0, 0.0, 50.074]], "sites_fractional": [["Ga", 0.9925, 0.4887, 0.5587], ["Ga", 0.168, 0.841, 0.5579], ["Ga", 0.0054, 0.0013, 0.5596], ["Ga", 0.1665, 0.3307, 0.5608], ["Ga", 0.3444, 0.6668, 0.5593], ["Ga", 0.3357, 0.1671, 0.562], ["Ga", 0.5001, 0.4978, 0.5614], ["Ga", 0.67, 0.8338, 0.5604], ["Ga", 0.499, 0.9977, 0.56], ["Ga", 0.6643, 0.3319, 0.5604], ["Ga", 0.8361, 0.6656, 0.5608], ["Ga", 0.8288, 0.1594, 0.56], ["N", 0.1675, 0.6639, 0.549], ["N", 0.3359, 0.003, 0.5467], ["N", 0.1707, 0.1681, 0.5474], ["N", 0.3331, 0.4967, 0.5474], ["N", 0.5043, 0.8337, 0.547], ["N", 0.4994, 0.3328, 0.5478], ["N", 0.6681, 0.6649, 0.5481], ["N", 0.8363, 0.9982, 0.5471], ["N", 0.6663, 0.1657, 0.5473], ["N", 0.8327, 0.4984, 0.5472], ["N", 0.9983, 0.8321, 0.5466], ["N", 0.9982, 0.3269, 0.5475], ["Ga", 0.167, 0.6663, 0.5089], ["Ga", 0.3345, 0.0017, 0.5083], ["Ga", 0.1679, 0.1672, 0.5087], ["Ga", 0.3335, 0.499, 0.5086], ["Ga", 0.5011, 0.8339, 0.5083], ["Ga", 0.4995, 0.3331, 0.509], ["Ga", 0.6667, 0.6663, 0.5091], ["Ga", 0.8337, 0.9997, 0.5085], ["Ga", 0.6667, 0.1669, 0.5086], ["Ga", 0.8326, 0.4999, 0.5084], ["Ga", 0.9989, 0.833, 0.5081], ["Ga", 0.9999, 0.3319, 0.5084], ["N", 0.0, 0.5, 0.4957], ["N", 0.1667, 0.8333, 0.4957], ["N", 0.0, 0.0, 0.4957], ["N", 0.1667, 0.3333, 0.4957], ["N", 0.3333, 0.6667, 0.4957], ["N", 0.3333, 0.1667, 0.4957], ["N", 0.5, 0.5, 0.4957], ["N", 0.6667, 0.8333, 0.4957], ["N", 0.5, 0.0, 0.4957], ["N", 0.6667, 0.3333, 0.4957], ["N", 0.8333, 0.6667, 0.4957], ["N", 0.8333, 0.1667, 0.4957], ["Ga", 0.0, 0.5, 0.4566], ["Ga", 0.1667, 0.8333, 0.4566], ["Ga", 0.0, 0.0, 0.4566], ["Ga", 0.1667, 0.3333, 0.4566], ["Ga", 0.3333, 0.6667, 0.4566], ["Ga", 0.3333, 0.1667, 0.4566], ["Ga", 0.5, 0.5, 0.4566], ["Ga", 0.6667, 0.8333, 0.4566], ["Ga", 0.5, 0.0, 0.4566], ["Ga", 0.6667, 0.3333, 0.4566], ["Ga", 0.8333, 0.6667, 0.4566], ["Ga", 0.8333, 0.1667, 0.4566], ["N", 0.1667, 0.6667, 0.4438], ["N", 0.3333, 1.0, 0.4438], ["N", 0.1667, 0.1667, 0.4438], ["N", 0.3333, 0.5, 0.4438], ["N", 0.5, 0.8333, 0.4438], ["N", 0.5, 0.3333, 0.4438], ["N", 0.6667, 0.6667, 0.4438], ["N", 0.8333, 1.0, 0.4438], ["N", 0.6667, 0.1667, 0.4438], ["N", 0.8333, 0.5, 0.4438], ["N", 0.0, 0.8333, 0.4438], ["N", 1.0, 0.3333, 0.4438], ["Ga", 0.1667, 0.6667, 0.4047], ["Ga", 0.3333, 1.0, 0.4047], ["Ga", 0.1667, 0.1667, 0.4047], ["Ga", 0.3333, 0.5, 0.4047], ["Ga", 0.5, 0.8333, 0.4047], ["Ga", 0.5, 0.3333, 0.4047], ["Ga", 0.6667, 0.6667, 0.4047], ["Ga", 0.8333, 1.0, 0.4047], ["Ga", 0.6667, 0.1667, 0.4047], ["Ga", 0.8333, 0.5, 0.4047], ["Ga", 0.0, 0.8333, 0.4047], ["Ga", 1.0, 0.3333, 0.4047], ["N", 0.0, 0.5, 0.3919], ["N", 0.1667, 0.8333, 0.3919], ["N", 0.0, 0.0, 0.3919], ["N", 0.1667, 0.3333, 0.3919], ["N", 0.3333, 0.6667, 0.3919], ["N", 0.3333, 0.1667, 0.3919], ["N", 0.5, 0.5, 0.3919], ["N", 0.6667, 0.8333, 0.3919], ["N", 0.5, 0.0, 0.3919], ["N", 0.6667, 0.3333, 0.3919], ["N", 0.8333, 0.6667, 0.3919], ["N", 0.8333, 0.1667, 0.3919], ["Ga", 0.0, 0.5, 0.3529], ["Ga", 0.1667, 0.8333, 0.3529], ["Ga", 0.0, 0.0, 0.3529], ["Ga", 0.1667, 0.3333, 0.3529], ["Ga", 0.3333, 0.6667, 0.3529], ["Ga", 0.3333, 0.1667, 0.3529], ["Ga", 0.5, 0.5, 0.3529], ["Ga", 0.6667, 0.8333, 0.3529], ["Ga", 0.5, 0.0, 0.3529], ["Ga", 0.6667, 0.3333, 0.3529], ["Ga", 0.8333, 0.6667, 0.3529], ["Ga", 0.8333, 0.1667, 0.3529], ["N", 0.1667, 0.6667, 0.3401], ["N", 0.3333, 1.0, 0.3401], ["N", 0.1667, 0.1667, 0.3401], ["N", 0.3333, 0.5, 0.3401], ["N", 0.5, 0.8333, 0.3401], ["N", 0.5, 0.3333, 0.3401], ["N", 0.6667, 0.6667, 0.3401], ["N", 0.8333, 1.0, 0.3401], ["N", 0.6667, 0.1667, 0.3401], ["N", 0.8333, 0.5, 0.3401], ["N", 0.0, 0.8333, 0.3401], ["N", 1.0, 0.3333, 0.3401], ["H", 0.3333, 1.0, 0.3197], ["H", 0.1667, 0.1667, 0.3197], ["H", 0.3333, 0.5, 0.3197], ["H", 0.5, 0.8333, 0.3197], ["H", 0.6667, 0.6667, 0.3197], ["H", 0.6667, 0.1667, 0.3197], ["H", 0.8333, 0.5, 0.3197], ["H", 0.0, 0.8333, 0.3197], ["H", 1.0, 0.3333, 0.3197], ["Ga", 0.0003, 0.5022, 0.999], ["Ga", 0.1673, 0.8348, 0.9987], ["Ga", 0.9987, 0.003, 0.9986], ["Ga", 0.1656, 0.3348, 0.9987], ["Ga", 0.3319, 0.668, 0.0074], ["Ga", 0.334, 0.1699, 0.9974], ["Ga", 0.4995, 0.4961, 0.0], ["Ga", 0.6707, 0.8325, 0.9993], ["Ga", 0.4977, 0.002, 0.9972], ["Ga", 0.6639, 0.3347, 0.9989], ["Ga", 0.8328, 0.6659, 0.0071], ["Ga", 0.8309, 0.17, 0.9999], ["N", 0.1651, 0.6685, 0.0135], ["N", 0.3339, 0.0028, 0.0117], ["N", 0.1679, 0.1687, 0.0119], ["N", 0.3325, 0.5004, 0.0131], ["N", 0.5023, 0.8359, 0.0119], ["N", 0.4973, 0.3306, 0.0133], ["N", 0.6654, 0.666, 0.0135], ["N", 0.8324, 0.0021, 0.0127], ["N", 0.6623, 0.1664, 0.0124], ["N", 0.8334, 0.4993, 0.0133], ["N", 0.0002, 0.8354, 0.0126], ["N", 0.9997, 0.3351, 0.0127], ["Ga", 0.1642, 0.6668, 0.0525], ["Ga", 0.3345, 0.0018, 0.0507], ["Ga", 0.1678, 0.1672, 0.0508], ["Ga", 0.3326, 0.4976, 0.0523], ["Ga", 0.5026, 0.8367, 0.0519], ["Ga", 0.4992, 0.3315, 0.0515], ["Ga", 0.6648, 0.6666, 0.0526], ["Ga", 0.8341, 0.0012, 0.0513], ["Ga", 0.6658, 0.1665, 0.0511], ["Ga", 0.8329, 0.4975, 0.0524], ["Ga", 0.0021, 0.836, 0.0521], ["Ga", 0.0001, 0.3331, 0.0513], ["N", 0.0, 0.5, 0.0646], ["N", 0.1667, 0.8333, 0.0646], ["N", 0.0, 0.0, 0.0646], ["N", 0.1667, 0.3333, 0.0646], ["N", 0.3333, 0.6667, 0.0646], ["N", 0.3333, 0.1667, 0.0646], ["N", 0.5, 0.5, 0.0646], ["N", 0.6667, 0.8333, 0.0646], ["N", 0.5, 0.0, 0.0646], ["N", 0.6667, 0.3333, 0.0646], ["N", 0.8333, 0.6667, 0.0646], ["N", 0.8333, 0.1667, 0.0646], ["Ga", 0.0, 0.5, 0.1037], ["Ga", 0.1667, 0.8333, 0.1037], ["Ga", 0.0, 0.0, 0.1037], ["Ga", 0.1667, 0.3333, 0.1037], ["Ga", 0.3333, 0.6667, 0.1037], ["Ga", 0.3333, 0.1667, 0.1037], ["Ga", 0.5, 0.5, 0.1037], ["Ga", 0.6667, 0.8333, 0.1037], ["Ga", 0.5, 0.0, 0.1037], ["Ga", 0.6667, 0.3333, 0.1037], ["Ga", 0.8333, 0.6667, 0.1037], ["Ga", 0.8333, 0.1667, 0.1037], ["N", 0.1667, 0.6667, 0.1165], ["N", 0.3333, 1.0, 0.1165], ["N", 0.1667, 0.1667, 0.1165], ["N", 0.3333, 0.5, 0.1165], ["N", 0.5, 0.8333, 0.1165], ["N", 0.5, 0.3333, 0.1165], ["N", 0.6667, 0.6667, 0.1165], ["N", 0.8333, 1.0, 0.1165], ["N", 0.6667, 0.1667, 0.1165], ["N", 0.8333, 0.5, 0.1165], ["N", 0.0, 0.8333, 0.1165], ["N", 1.0, 0.3333, 0.1165], ["Ga", 0.1667, 0.6667, 0.1556], ["Ga", 0.3333, 1.0, 0.1556], ["Ga", 0.1667, 0.1667, 0.1556], ["Ga", 0.3333, 0.5, 0.1556], ["Ga", 0.5, 0.8333, 0.1556], ["Ga", 0.5, 0.3333, 0.1556], ["Ga", 0.6667, 0.6667, 0.1556], ["Ga", 0.8333, 1.0, 0.1556], ["Ga", 0.6667, 0.1667, 0.1556], ["Ga", 0.8333, 0.5, 0.1556], ["Ga", 0.0, 0.8333, 0.1556], ["Ga", 1.0, 0.3333, 0.1556], ["N", 0.0, 0.5, 0.1684], ["N", 0.1667, 0.8333, 0.1684], ["N", 0.0, 0.0, 0.1684], ["N", 0.1667, 0.3333, 0.1684], ["N", 0.3333, 0.6667, 0.1684], ["N", 0.3333, 0.1667, 0.1684], ["N", 0.5, 0.5, 0.1684], ["N", 0.6667, 0.8333, 0.1684], ["N", 0.5, 0.0, 0.1684], ["N", 0.6667, 0.3333, 0.1684], ["N", 0.8333, 0.6667, 0.1684], ["N", 0.8333, 0.1667, 0.1684], ["Ga", 0.0, 0.5, 0.2075], ["Ga", 0.1667, 0.8333, 0.2075], ["Ga", 0.0, 0.0, 0.2075], ["Ga", 0.1667, 0.3333, 0.2075], ["Ga", 0.3333, 0.6667, 0.2075], ["Ga", 0.3333, 0.1667, 0.2075], ["Ga", 0.5, 0.5, 0.2075], ["Ga", 0.6667, 0.8333, 0.2075], ["Ga", 0.5, 0.0, 0.2075], ["Ga", 0.6667, 0.3333, 0.2075], ["Ga", 0.8333, 0.6667, 0.2075], ["Ga", 0.8333, 0.1667, 0.2075], ["N", 0.1667, 0.6667, 0.2203], ["N", 0.3333, 1.0, 0.2203], ["N", 0.1667, 0.1667, 0.2203], ["N", 0.3333, 0.5, 0.2203], ["N", 0.5, 0.8333, 0.2203], ["N", 0.5, 0.3333, 0.2203], ["N", 0.6667, 0.6667, 0.2203], ["N", 0.8333, 1.0, 0.2203], ["N", 0.6667, 0.1667, 0.2203], ["N", 0.8333, 0.5, 0.2203], ["N", 0.0, 0.8333, 0.2203], ["N", 1.0, 0.3333, 0.2203], ["H", 0.3333, 1.0, 0.2406], ["H", 0.1667, 0.1667, 0.2406], ["H", 0.3333, 0.5, 0.2406], ["H", 0.5, 0.8333, 0.2406], ["H", 0.6667, 0.6667, 0.2406], ["H", 0.6667, 0.1667, 0.2406], ["H", 0.8333, 0.5, 0.2406], ["H", 0.0, 0.8333, 0.2406], ["H", 1.0, 0.3333, 0.2406], ["O", 0.8186, 0.3056, 0.6378], ["Mg", 0.6178, 0.4018, 0.8853], ["O", 0.4951, 0.9977, 0.5961], ["Mg", 0.1711, 0.3141, 0.6669], ["O", 0.2278, 0.1674, 0.7493], ["O", 0.1753, 0.8997, 0.6437], ["O", 0.5045, 0.4027, 0.8538], ["O", 0.2647, 0.2183, 0.6517], ["Mg", 0.5102, 0.3495, 0.9423], ["O", 0.9589, 0.4227, 0.7421], ["O", 0.0951, 0.9684, 0.7952], ["Mg", 0.8114, 0.2724, 0.7193], ["Ba", 0.829, 0.8505, 0.7802], ["Mg", 0.0963, 0.4588, 0.713], ["Mg", 0.1621, 0.9459, 0.7613], ["Mg", 0.5471, 0.6022, 0.7555], ["O", 0.7519, 0.1962, 0.8054], ["Mg", 0.2449, 0.1709, 0.7892], ["O", 0.7808, 0.7284, 0.6992], ["O", 0.9442, 0.3618, 0.6875], ["O", 0.6828, 0.1079, 0.7385], ["O", 0.1151, 0.0465, 0.8605], ["Mg", 0.2463, 0.85, 0.7199], ["O", 0.7417, 0.9777, 0.9155], ["Mg", 0.1569, 0.1731, 0.9463], ["Mg", 0.9041, 0.9875, 0.6681], ["O", 0.1613, 0.3297, 0.5982], ["Mg", 0.6779, 0.6748, 0.6125], ["O", 0.0031, 0.5066, 0.9633], ["Mg", 0.7724, 0.1048, 0.8373], ["O", 0.6938, 0.5868, 0.7758], ["Ba", 0.5091, 0.3471, 0.6355], ["O", 0.6632, 0.3548, 0.9635], ["O", 0.3314, 0.1698, 0.9595], ["O", 0.6824, 0.8404, 0.5972], ["O", 0.1811, 0.338, 0.708], ["O", 0.5931, 0.6147, 0.6486], ["Mg", 0.222, 0.0414, 0.6714], ["Ba", 0.022, 0.6809, 0.9271], ["O", 0.3289, 0.1605, 0.5986], ["Ba", 0.4814, 0.9256, 0.8935], ["Mg", 0.3232, 0.4997, 0.6144], ["O", 0.6669, 0.2907, 0.6965], ["Ba", 0.5584, 0.9826, 0.779], ["Mg", 0.9056, 0.1522, 0.9044], ["Mg", 0.1113, 0.2208, 0.8702], ["O", 0.8221, 0.1457, 0.5969], ["Mg", 0.3225, 0.994, 0.945], ["O", 0.4982, 0.6958, 0.8834], ["Ba", 0.4539, 0.6254, 0.9347], ["Mg", 0.1663, 0.6658, 0.596], ["O", 0.1514, 0.231, 0.8141], ["Mg", 0.8593, 0.9978, 0.6126], ["O", 0.7461, 0.0158, 0.6828], ["Ba", 0.9751, 0.274, 0.783], ["O", 0.9147, 0.2023, 0.8663], ["O", 0.6123, 0.0851, 0.8593], ["Mg", 0.9443, 0.8728, 0.7156], ["Ba", 0.1871, 0.6383, 0.7673], ["O", 0.2493, 0.5036, 0.6499], ["Mg", 0.8503, 0.9017, 0.9374], ["Mg", 0.8073, 0.4006, 0.6699], ["O", 0.1593, 0.3365, 0.9622], ["Mg", 0.9985, 0.3438, 0.949], ["Mg", 0.7498, 0.2549, 0.8817], ["Mg", 0.734, 0.2792, 0.9383], ["O", 0.5125, 0.4567, 0.9102], ["Ba", 0.7983, 0.5549, 0.7325], ["O", 0.6721, 0.3379, 0.5968], ["O", 0.1753, 0.8324, 0.9632], ["Mg", 0.8394, 0.4881, 0.6146], ["Ba", 0.4913, 0.6255, 0.6938], ["O", 0.2152, 0.6642, 0.7087], ["Ba", 0.5176, 0.8421, 0.6318], ["O", 0.0472, 0.8031, 0.7353], ["O", 0.2463, 0.9347, 0.9084], ["O", 0.336, 0.6659, 0.597], ["O", 0.0208, 0.0052, 0.5963], ["Mg", 0.7837, 0.6886, 0.6623], ["Ba", 0.336, 0.4748, 0.8183], ["O", 0.3488, 0.0184, 0.6975], ["O", 0.0797, 0.1467, 0.9099], ["Mg", 0.8525, 0.196, 0.6645], ["Mg", 0.4261, 0.4905, 0.8785], ["Ba", 0.4791, 0.2011, 0.7398], ["O", 0.9111, 0.0081, 0.737], ["O", 0.8428, 0.662, 0.598], ["O", 0.0591, 0.0213, 0.6908], ["O", 0.862, 0.5718, 0.6517], ["O", 0.1669, 0.8351, 0.5947], ["Mg", 0.0314, 0.036, 0.826], ["Ba", 0.376, 0.1357, 0.8463], ["Mg", 0.0882, 0.1423, 0.7213], ["O", 0.5022, 0.4597, 0.7273], ["O", 0.514, 0.0867, 0.6437], ["O", 0.7883, 0.4323, 0.8656], ["O", 0.3215, 0.5007, 0.7657], ["Ba", 0.048, 0.4839, 0.8576], ["O", 0.6052, 0.7972, 0.7467], ["Ba", 0.7512, 0.8157, 0.872], ["O", 0.6786, 0.8324, 0.9629], ["Mg", 0.6732, 0.9971, 0.9503], ["Mg", 0.6599, 0.1702, 0.6135], ["O", 0.8246, 0.9609, 0.8258], ["Mg", 0.0992, 0.9807, 0.8974], ["Mg", 0.0125, 0.8419, 0.6172], ["O", 0.4959, 0.5131, 0.5978], ["Mg", 0.9803, 0.3095, 0.6151], ["O", 0.605, 0.2451, 0.9087], ["O", 0.8596, 0.8558, 0.6391], ["Mg", 0.1701, 0.169, 0.6161], ["O", 0.8174, 0.1803, 0.9632], ["O", 0.9846, 0.1658, 0.6437], ["Mg", 0.3335, 0.9999, 0.6162], ["O", 0.3238, 0.9219, 0.756], ["O", 0.1169, 0.5105, 0.8105], ["Ba", 0.1336, 0.6565, 0.6624], ["O", 0.8957, 0.3171, 0.9153], ["Mg", 0.3086, 0.371, 0.7388], ["Ba", 0.6817, 0.3965, 0.8143], ["Mg", 0.533, 0.104, 0.6817], ["O", 0.4972, 0.9909, 0.9597], ["O", 0.0, 0.0069, 0.9626], ["O", 0.4946, 0.4872, 0.9649], ["O", 0.9144, 0.8228, 0.9099], ["O", 0.235, 0.4174, 0.868], ["O", 0.4338, 0.2116, 0.7973], ["Mg", 0.725, 0.9657, 0.724], ["O", 0.0011, 0.4889, 0.597]]}, "definitions": "The barrier for holes is the channel's valence edge less the insulator's, and that for electrons is the insulator's conduction edge less the channel's. By our own rule, the glass's valence edge passes over one filled level for every 20 anions, which in oxides usually puts it 0.2 to 0.7 eV under the highest, and with nitrogen can put it further. Its conduction edge passes over up to as many empty levels that are spread over fewer than ten atoms.", "run_times": ["r²SCAN and HSE06 on the channel's crystal (4 atoms): 11 s on 16 vCPUs (Intel Xeon).", "melt, quench and vibrations of the glass with PET-MAD, 6 runs (114 atoms): 1,290 to 1,494 s each on 4 vCPUs (Intel Xeon).", "r²SCAN relaxation of the glass in the DFT code, 6 runs (114 atoms): 246 to 1,101 s each on 16 vCPUs (Intel Xeon).", "levels of the glass in the DFT code, once with HSE06 and twice with dielectric-dependent PBE0, 6 runs (114 atoms): 448 to 761 s each on 16 vCPUs (Intel Xeon).", "melt and quench of the insulator on the channel with PET-MAD, 10 runs (297 atoms): 540 to 1,644 s each on 16 vCPUs (AMD EPYC, Intel Xeon).", "r²SCAN relaxation of the stack in the DFT code, 10 runs (387 atoms): 394 to 1,120 s each on 16 vCPUs (Intel Xeon)."]}